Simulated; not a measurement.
{"formula": "CuInSeS", "space_group": "Cc", "property": "self-trapping of a carrier as a small polaron", "of": {"carrier": "hole"}, "method": {"name": "r²SCAN supercell at one k-point, searched from several distortions in PBEsol, with the carrier's self-interaction avoided by taking its energy from an orbital of the distorted, neutral cell and its forces from a run with a twentieth of it", "program": "VASP 6.6.1, with our DFT code for the permittivities", "known_error": "In 34 cases in oxides and halides, of which only three were free holes, it agreed with measurement on whether a carrier traps itself."}, "notes": ["A starting distortion around a single atom was calculated for Cu, Se and S, and for no other element.", "The remaining notes are on the crystal's structure and ground state.", "r²SCAN puts Cu's and Ag's filled d levels too high, so such a compound's gap is typically 0.6 to 1.1 eV too narrow, and can close."], "structure": {"cell": {"a": 8.006, "b": 8.007, "c": 6.958, "beta": 125.06}, "sites": [["Cu", "4a", 0, 0.1088, 0], ["In", "4a", 0.0193, 0.3709, 0.4992], ["Se", "4a", 0.3713, 0.1419, 0.2489], ["S", "4a", 0.401, 0.3873, 0.7497]], "relaxed_in": "r²SCAN", "starting_structure": "a calculated one from the Open Quantum Materials Database"}, "values": {"trapping_energy_eV": 0.0}, "ground_state": {"method": "r²SCAN", "program": "our DFT code", "energy_above_hull_meV_per_atom": 2, "magnetic_order": "none"}, "notes_on_the_results": {"notes": ["The supercell has 48 atoms, and its images lie 10.6 Å apart. In that cell, at one mean-value k-point, away from Γ, VASP relaxed six starting distortions with PBEsol, in which none bound the hole, and then the likeliest of them with r²SCAN. In r²SCAN, at that k-point, the undistorted cell's highest filled orbital is 63% on Cu, 17% on Se and 16% on S, counting only what lies within spheres about the atoms.", "No self-trapped hole was found. From the likeliest starting structure it spread too far to count as localised in both functionals, even when the forces that it exerts on the atoms were artificially increased. So the trapping energy is given as 0. A large polaron, wider than the cell, isn't ruled out."]}, "run_times": {"this_property": ["Our DFT code, r²SCAN single point (8 atoms, 60 k-points): 11 s on 4 vCPUs (AMD EPYC).", "Our DFT code, r²SCAN DFPT permittivity and Born charges with their ground state (8 atoms, 48 k-points): 2.9 min on 16 vCPUs (AMD EPYC).", "Our DFT code, r²SCAN DFPT Γ-point phonons with their ground state (8 atoms, 48 k-points): 13 min on 16 vCPUs (AMD EPYC)."]}}